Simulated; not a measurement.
{"formula": "LaAg2F6", "space_group": "C2/m", "property": "orbital make-up of the electronic states", "method": {"name": "r²SCAN, with Löwdin's projections of the states", "program": "our DFT code", "known_error": "In our tests on 61 crystals, our DFT code and VASP agreed within 0.05 eV on a centre and 1 point on a share nine times in ten, but another choice of orbitals often changes a share by 10 to 60% of itself, and typically moves a centre by 0.1 eV, or by 0.3 for an early metal's d and 0.7 for a metal's p."}, "notes": ["Our DFT code projects the states on free atoms' orbitals, made orthogonal by Löwdin's method, and our own script averages over energy, so counts and shares are approximate.", "A shell's centre is the mean energy of the middle 80% of its filled states, over all its element's atoms, and its marks are the means around their 10% and 90% points. Its count includes its share of the bonds, so a formally empty shell has one too.", "What a shell has below the lowest energy that is counted, as in the 2s bands of N, O and F, is left out, so its count can be short.", "Energies are from the Fermi level, and states are counted down to −12 eV. A shell may have gaps between its marks, so its centre is a mean and needn't be a level. Weight in a distant band can pull a mark far out, and the centre too.", "Densities of states are of both spins, and are converged to about 5%, except beside narrow peaks and in dips. Those at the Fermi level are averaged over about 0.1 eV, so beside a steep edge they take in its tail.", "The rest of the states lies in shells that aren't named, such as most elements' outer s, or in no orbital, as between the atoms. Most metals' empty p shells aren't projected on, so their neighbours' counts and shares take in part of that weight.", "The d shell of La is wide enough to take in part of the neighbours' states, so its weight in the filled states and at the Fermi level can be too high.", "The f shell of La is empty in the free atom, so its count is mixed in from other states, and its weight in the filled states and at the Fermi level depends much on the projection.", "The remaining notes are on the crystal's structure and ground state.", "Without a U, r²SCAN can turn an insulating oxide or halide with moments into a metal.", "r²SCAN can give a metal moments that are too large, or that the real one lacks, and can choose the wrong order."], "caution": "The crystal's structure or ground state is in some doubt; see the notes after the results.", "values": {"filled_shells": {"Ag 4d": {"electrons_per_atom": 9.6, "centre_eV": -2.06, "lower_mark_eV": -4.7, "upper_mark_eV": -0.9}, "La 5d": {"electrons_per_atom": 0.9, "centre_eV": -4.63, "lower_mark_eV": -5.4, "upper_mark_eV": -2.6}, "La 4f": {"electrons_per_atom": 0.2, "centre_eV": -3.73, "lower_mark_eV": -4.9, "upper_mark_eV": -1.7}, "F 2p": {"electrons_per_atom": 5.6, "centre_eV": -3.98, "lower_mark_eV": -5.2, "upper_mark_eV": -2.2}}, "states_at_the_fermi_level_per_eV_per_atom": 0.39, "mean_states_per_eV_per_atom_in_ranges_from_the_fermi_level": {"−1.5 to 0 eV": 0.57, "−0.3 to 0 eV": 0.28, "0 to 0.3 eV": 0.37, "0 to 1.5 eV": 0.074}, "shares_at_the_fermi_level_percent": {"Ag 4d": 67, "F 2p": 30, "La 5d": 1, "the rest": 2}, "states_at_the_fermi_level_per_eV_per_atom_of_its_element": {"Ag 4d": 1.18, "La 5d": 0.028, "La 4f": 0.007, "F 2p": 0.18}}, "structure": {"cell": {"a": 11.763, "b": 4.274, "c": 7.569, "beta": 124.77}, "sites": [["Ag", "4i", 0.1852, 0, 0.6304], ["La", "2a", 0, 0, 0], ["F", "4i", 0.005, 0, 0.6961], ["F", "4i", 0.2439, 0, 0.3269], ["F", "4i", 0.3772, 0, 0.955]], "relaxed_in": "r²SCAN", "starting_structure": "a calculated one from the Alexandria database"}, "ground_state": {"method": "r²SCAN", "program": "our DFT code", "energy_above_hull_meV_per_atom": 107, "magnetic_order": "ferromagnetic", "kind_of_order_is_decided_in_this_method": false}, "notes_on_the_results": {"notes": ["Within 1.5 eV of the Fermi level the density of states, per eV and atom and averaged over about 0.1 eV, is highest (1.17) at −1.15 eV. It stays above half of that from −2.18 to −0.83 eV, which reaches beyond those 1.5 eV. Within 1.5 eV of the Fermi level it is lowest (0.000) at the upper end of that range.", "The remaining notes are on the crystal's structure and ground state.", "Started from a learned potential's guess instead, DFT relaxes the crystal into another form, with space group C2/m and 17.34 Å³ per atom, which is 11 meV per atom lower, and which the energy above the hull doesn't count.", "The magnetic order is undecided, since the lowest states are too close to rank with confidence."]}, "run_times": {"this_property": ["Our DFT code, r²SCAN single point with density of states (9 atoms, 10×10×10 k-mesh, 18×18×18 k-mesh for the density of states, spin-polarised): 2.5 min on 16 vCPUs (AMD EPYC)."]}}